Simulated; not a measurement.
{"formula": "CuNbO3", "space_group": "Pnma", "property": "refractive index and optical absorption", "method": {"name": "r²SCAN by independent particles, moved to HSE06's gap, without excitons, local fields, phonons or spin–orbit coupling", "program": "dft", "known_error": "In our tests on 54 crystals with direct gaps over 1.2 eV, it missed the refractive index measured below the gap by 3% on average, while Abbe numbers were about a quarter too high, and absorption near the edge was often only half the measured."}, "notes": ["The onsets share the error of HSE06's gap. In our tests on nine compounds of Cu with an early transition metal, HSE06 was usually too wide, by 0.3 eV on average, and in two such oxides of Ag it was within 0.25.", "Coordinates of k are in the reciprocal axes of the conventional cell.", "The remaining notes are on the crystal's structure and ground state.", "r²SCAN binds monovalent Cu in oxides too weakly against divalent Cu and the metal, by about 0.1 eV for each Cu atom in our test against measurement. So it makes Cu₂O unstable against CuO and Cu, though the real one is stable.", "r²SCAN puts Cu's and Ag's filled d levels too high, so such a compound's gap is typically 0.8 to 1.5 eV too narrow, and can close."], "caution": "Some of these results are doubtful; see the notes after them.", "structure": {"cell": {"a": 5.629, "b": 7.718, "c": 5.175}, "sites": [["Cu", "4c", 0.0742, 0.25, 0.4806], ["Nb", "4a", 0, 0, 0], ["O", "4c", 0.0211, 0.25, 0.1104], ["O", "8d", 0.2004, 0.0559, 0.6935]], "relaxed_in": "r²SCAN", "starting_structure": "a calculated one from the Open Quantum Materials Database"}, "values": {"refractive_index_at_long_wavelengths": 3.0, "electronic_permittivity": 9.02, "refractive_index_at_589_nm": 3.34, "refractive_index_at_589_nm_by_polarisation": {"along a": 2.91, "along b": 3.64, "along c": 3.44}, "birefringence_at_long_wavelengths": 0.135, "birefringence_at_589_nm": 0.735, "abbe_number": null, "onset_of_direct_absorption_at_1_per_μm_eV": 1.47, "onset_above_band_gap_eV": 0.05, "onset_of_direct_absorption_at_10_per_μm_eV": 1.59, "direct_absorption_at_589_nm_per_μm": 24, "efficiency_of_an_ideal_solar_cell_0.5_μm_thick_by_direct_absorption_percent": 30.9}, "ground_state": {"method": "r²SCAN", "program": "dft", "energy_above_hull_meV_per_atom": 97, "magnetic_order": "none"}, "notes_on_the_results": {"notes": ["Every transition is moved up by 0.92 eV, which makes the least direct gap 1.47 eV, as in HSE06. The band gap in HSE06 is 1.42 eV, and without phonons nothing is absorbed between the two.", "The transition across r²SCAN's least direct gap, at the zone-boundary point k = (0.5, 0, 0.5), is weak: its Kane energy 2|p|²/m is 0.33 eV, as a mean over polarisations (0.67 along a, 0.00 along b and 0.32 along c). Several states lie at each end, and the Kane energy is summed over those at one end. No transition at that point up to 3.0 eV higher has a mean Kane energy of 1 eV.", "Some polarisation reaches 1 per μm at 1.47 eV, and at 1.63 eV all of them do, a spread of 0.16 eV. By axis, it is first reached at 1.47 eV along a, 1.63 eV along b and 1.47 eV along c.", "Up to 8 eV, the mean ε₂, smoothed by 0.1 eV, has peaks of 8.7 at 2.9 eV and 7.3 at 6.7 eV.", "Light of 589 nm lies above the direct gap, so the index there is the real part of a complex one, which we haven't tested and which can change fast with the wavelength. The mean index doesn't rise from 656 nm to 486, where it is 3.47 and 3.14, so it has no Abbe number.", "Sunlight (AM1.5G) offers 32.1 mA/cm² above the band gap of 1.42 eV, of which a film 500 nm thick on a mirror, with no reflection at its front, absorbs 30.0 by direct transitions. With only the radiative loss of a perfect absorber with that gap, a film's efficiency would be 30.9%. That is as uncertain as the absorption near the edge.", "The shift exceeds the gap that it corrects, so the strength of the absorption near the edge is uncertain.", "The remaining notes are on the crystal's structure and ground state.", "Another structure of this formula, a measured one (COD 1530352) in space group C2/m, lies 65 meV per atom below the crystal."]}, "run_times": {"this_property": ["HSE06 single point with band energies (20 atoms, 90 k-points, bands at 11 k-points): 41 s on 16 vCPUs (AMD EPYC).", "r²SCAN single point with independent-particle optics (20 atoms, 150 k-points, 75-point k-mesh for the optics, 173 bands, k·p interpolation between the k-points): 1.9 min on 4 vCPUs (AMD EPYC).", "r²SCAN single point with independent-particle optics (20 atoms, 150 k-points, 1 k-point for the optics, 45 empty bands): 48 s on 4 vCPUs (AMD EPYC).", "Together these used 22 vCPU-minutes."]}}